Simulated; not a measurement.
{"formula": "HfNiPd2", "space_group": "P4/mmm", "property": "optical response and colour of a metal", "method": {"name": "r²SCAN", "program": "dft", "known_error": "In our tests on 21 metals, its reflectance near 633 nm missed the measured one by 4 percentage points in the median, but by 19 to 28 in copper, TiN and AuAl₂, and in an earlier test by 38 in VN."}, "notes": ["The spectrum is that of independent particles, without local fields or spin–orbit coupling. The free electrons' damping isn't calculated, but taken as 0.1 eV. The transitions between bands are smeared by 0.1 eV, and their lifetimes, which would smooth peaks and dips, are left out.", "A reflectance is a flat surface's at normal incidence, and the colour is that of its mirror reflection in daylight. They and ε are means over polarisations. The film is free-standing and has that mean ε, and the sunlight is AM1.5G. The sphere is far smaller than the wavelength, and a value for a range is a mean over photon energy.", "The lowest plasmon is taken as the first energy at which ε₁ rises through zero with an ε₂ under 2, or under 5 if that zero is sharp. The strongest peak of energy loss can lie far higher. Over 8 eV ε₁ often grazes zero, so the plasmon can be many eV wide, and another zero could have counted. Its energy hasn't been tested against measurement."], "values": {"unscreened_plasma_energy_of_free_electrons_eV": 2.57, "least_unscreened_plasma_energy_over_polarisations_eV": 2.49, "polarisation_of_plasmon_and_onset": "none, as they are those of the mean ε", "lowest_plasmon_eV": 14.69, "interband_onset_eV": null, "reflectance_percent": {"450 nm": 61, "550 nm": 63, "633 nm": 63, "650 nm": 62}, "permittivity_at_633_nm": {"ε1": 28, "ε2": 49}, "interband_ε2": {"0.5 eV": 0.25, "0.75 eV": 1.9, "1 eV": 8.7, "1.25 eV": 13, "1.5 eV": 19, "2 eV": 50, "3 eV": 25, "5 eV": 9.0}, "colour_CIELAB": {"L*": 83, "a*": 1, "b*": 2, "C*": 2}, "sunlight_absorbed_by_an_opaque_piece_percent": 44, "daylight_through_a_10_nm_film_percent": 9, "width_of_hyperbolic_range_eV": 0.0, "absorption_of_a_small_sphere_in_water_um2_per_um3": {"400 to 700 nm": 7.4, "700 to 1350 nm": 1.3}, "mean_interband_ε2_from_800_to_2500_nm": 8.7}, "structure": {"cell": {"a": 3.891, "c": 3.907}, "sites": [["Hf", "1a", 0, 0, 0], ["Ni", "1c", 0.5, 0.5, 0], ["Pd", "2e", 0, 0.5, 0.5]], "relaxed_in": "r²SCAN", "starting_structure": "a calculated one from the Alexandria database"}, "ground_state": {"method": "r²SCAN", "program": "dft", "energy_above_hull_meV_per_atom": 62, "magnetic_order": "none"}, "notes_on_the_results": {"notes": ["The free electrons' plasma energy is 2.57 eV (2.5 across c and 2.7 along c). The mean ε₁ first rises through zero at 0.45 eV, but with an ε₂ of 7.1 that is too damped to count as a plasmon. The lowest zero that is sharp, or has little loss, is the plasmon at 14.69 eV.", "Up to 8 eV, the mean ε₂ of the transitions between bands has a local peak of 50 at 2.0 eV. It is already over 1 at 0.3 eV, the lowest energy that is looked at, so no onset is given. But it falls under 1 higher up. Counting only energies below 5 eV, it stays there longest from 0.33 eV, and that stretch ends at 0.69 eV. A clear window, in which it stays under 1 just above the plasmon, is looked for only where the plasmon lies under 5 eV.", "The absorption of a small sphere of it in water has no strong, clear peak between 0.5 and 5 eV, but rises to 59 μm² per μm³ by 5 eV. The sphere's plasmon needs ε₁ near −3.5 and a small ε₂.", "From 2.55 eV to 2.67 eV, ε₁ is negative for one polarisation and positive for another, and that is the widest of several such stretches. But to count as hyperbolic it has to be larger in size than ε₂ in both, and no such range is 0.05 eV wide. Within that stretch it comes nearest at 2.59 eV, where ε is −2.5 + 36i across c and 2.0 + 30i along c."]}, "run_times": {"this_property": ["r²SCAN single point with independent-particle optics (4 atoms, 972 k-points, 486-point k-mesh for the optics, 81 bands, k·p interpolation between the k-points): 40 s on 4 vCPUs (AMD EPYC)."]}}